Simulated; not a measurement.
{"formula": "Cu6MnTaS8", "space_group": "P-4m2", "property": "refractive index and optical absorption", "method": {"name": "r²SCAN by independent particles, moved to HSE06's gap, without excitons, local fields, phonons or spin–orbit coupling", "program": "dft", "known_error": "We have no test on magnets, and in our tests on 54 other crystals with direct gaps over 1.2 eV, it missed the refractive index measured below the gap by 3% on average."}, "notes": ["In a magnet one shift for all transitions is crude, and those within an ion's own shell, which colour many such crystals, are missing.", "The onsets share the error of HSE06's gap. In our tests on 44 magnetic insulators of 3d metals, HSE06 missed the measured gap, mostly an edge of absorption, by 0.7 eV on average, and was usually too wide.", "The remaining notes are on the crystal's structure and ground state.", "r²SCAN can choose the wrong magnetic order, or give one to a crystal that really has none."], "caution": "Some of these results are doubtful; see the notes after them.", "structure": {"cell": {"a": 7.698, "c": 5.453}, "sites": [["Cu", "1a", 0, 0, 0], ["Cu", "1b", 0.5, 0.5, 0], ["Cu", "4i", 0.253, 0.253, 0.5], ["Mn", "1c", 0.5, 0.5, 0.5], ["Ta", "1d", 0, 0, 0.5], ["S", "4j", 0.245, 0, 0.2563], ["S", "4k", 0.27, 0.5, 0.268]], "relaxed_in": "r²SCAN", "starting_structure": "a calculated one, made by putting other elements into a structure from the Materials Project or the Crystallography Open Database and relaxing it with the learned potential PET-OMat"}, "values": {"refractive_index_at_long_wavelengths": 2.86, "electronic_permittivity": 8.19, "refractive_index_at_589_nm": 2.53, "refractive_index_at_589_nm_by_polarisation": {"across c": 2.51, "along c": 2.57}, "birefringence_at_long_wavelengths": 0.092, "birefringence_at_589_nm": 0.056, "abbe_number": null, "onset_of_direct_absorption_at_1_per_μm_eV": 1.17, "onset_above_band_gap_eV": 0.01, "onset_of_direct_absorption_at_10_per_μm_eV": 1.23, "direct_absorption_at_589_nm_per_μm": 10, "efficiency_of_an_ideal_solar_cell_0.5_μm_thick_by_direct_absorption_percent": 33.1}, "ground_state": {"method": "r²SCAN", "program": "dft", "energy_above_hull_meV_per_atom": 19, "magnetic_order": "antiferromagnetic"}, "notes_on_the_results": {"notes": ["Every transition is moved up by 0.42 eV, which makes the least direct gap 1.16 eV, as in HSE06. That is also its band gap. The calculated cell, of 32 atoms, is nearly 16 copies of a smaller one, whose bands it folds together, so the least direct gap here may be an indirect gap of that smaller cell.", "The transition across r²SCAN's least direct gap is weak: its Kane energy 2|p|²/m is 0.04 eV, as a mean over polarisations (0.03 across c and 0.07 along c). Several states lie at each end, and the Kane energy is summed over those at one end. The first transition at that point whose mean Kane energy is 1 eV or more lies 2.37 eV higher. But absorption is strong just above that gap, so the transition across the least direct gap doesn't describe the edge.", "The polarisations' onsets lie close together: their spread, from where one reaches 1 per μm to where all do, is 0.03 eV.", "Up to 8 eV, the mean ε₂, smoothed by 0.1 eV, has 5 peaks, of which the lowest in energy and the most prominent are 4.5 at 1.4 eV, 5.3 at 2.7 eV, 7.9 at 3.7 eV and 6.7 at 6.8 eV.", "Light of 589 nm lies above the direct gap, so the index there is the real part of a complex one, which we haven't tested and which can change fast with the wavelength. The mean index rises by 0.6098 from 656 to 486 nm, for an Abbe number of 2.5, which doesn't count, since the crystal absorbs at or near those wavelengths.", "Sunlight (AM1.5G) offers 42.1 mA/cm² above the band gap of 1.16 eV, of which a film 500 nm thick on a mirror, with no reflection at its front, absorbs 41.6. With only the radiative loss of a perfect absorber with that gap, a film's efficiency would be 33.1%.", "The remaining notes are on the crystal's structure and ground state.", "Without a U, the gap in r²SCAN of a compound with moments on an open d shell can be several times too narrow."]}, "run_times": {"this_property": ["HSE06 single point with band energies, 2 runs (32 atoms, 12 k-points, bands at 7 k-points, spin-polarised): 2.2 to 2.4 min each on 32 vCPUs (AMD EPYC).", "PBEsol+U single point, 4 runs (32 atoms, 4 k-points, spin-polarised): 16 to 24 s each on 4 vCPUs (AMD EPYC), summing to 82 s.", "PBEsol+U search for the lowest filling of the orbitals (32 atoms, 4 k-points, spin-polarised, light settings): 47 s on 4 vCPUs (AMD EPYC).", "r²SCAN single point with independent-particle optics (32 atoms, 64 k-points, 334 bands, k·p interpolation between the k-points, spin-polarised): 2.9 min on 16 vCPUs (AMD EPYC).", "r²SCAN single point with independent-particle optics (32 atoms, 64 k-points, 1 k-point for the optics, 65 empty bands, spin-polarised): 1.8 min on 16 vCPUs (AMD EPYC).", "Together these used 3.8 vCPU-hours."]}}